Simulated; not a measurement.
{"formula": "Ce6Pd12In5", "space_group": "P6_3/mcm", "property": "orbital make-up of the electronic states", "method": {"name": "r²SCAN, with Löwdin's projections of the states", "program": "our DFT code", "known_error": "In our tests on 61 crystals, our DFT code and VASP agreed within 0.05 eV on a centre and 1 point on a share nine times in ten, but another choice of orbitals often changes a share by 10 to 60% of itself, and typically moves a centre by 0.1 eV, or by 0.3 for an early metal's d and 0.7 for a metal's p."}, "notes": ["Our DFT code projects the states on free atoms' orbitals, made orthogonal by Löwdin's method, and our own script averages over energy, so counts and shares are approximate.", "A shell's centre is the mean energy of the middle 80% of its filled states, over all its element's atoms, and its marks are the means around their 10% and 90% points. Its count includes its share of the bonds, so a formally empty shell has one too.", "Energies are from the Fermi level, and states are counted down to −12 eV, or −17 for Ce 5d, In 5s and In 5p. A shell may have gaps between its marks, so its centre is a mean and needn't be a level. Weight in a distant band can pull a mark far out, and the centre too.", "Densities of states are of both spins, and are converged to about 5%, except beside narrow peaks and in dips. Those at the Fermi level are averaged over about 0.1 eV, so beside a steep edge they take in its tail.", "The rest of the states lies in shells that aren't named, such as most elements' outer s, or in no orbital, as between the atoms. Most metals' empty p shells aren't projected on, so their neighbours' counts and shares take in part of that weight.", "The d shell of Ce is wide enough to take in part of the neighbours' states, so its weight in the filled states and at the Fermi level can be too high.", "These states are calculated without spin–orbit coupling, which would split Ce 4f and In 5p.", "The remaining notes are on the crystal's structure and ground state.", "r²SCAN leaves the 4f electron of trivalent Ce at the Fermi level, which can make an insulator a metal. A partly filled 4f shell has several states in r²SCAN, and a calculation can end in one that is up to 0.1 eV per atom above the lowest.", "r²SCAN can give a metal moments that are too large, or that the real one lacks, and can choose the wrong order."], "caution": "The crystal's structure or ground state is in some doubt; see the notes after the results.", "structure": {"cell": {"a": 8.273, "c": 16.175}, "sites": [["Ce", "12k", 0.2772, 0, 0.1219], ["Pd", "2a", 0, 0, 0.25], ["Pd", "2b", 0, 0, 0], ["Pd", "8h", "1/3", "2/3", 0.1671], ["Pd", "12k", 0.3875, 0, 0.5722], ["In", "4d", "1/3", "2/3", 0], ["In", "6g", 0.6326, 0, 0.25]], "relaxed_in": "r²SCAN", "starting_structure": "a calculated one from the Materials Project"}, "values": {"filled_shells": {"Ce 5d": {"electrons_per_atom": 2.1, "centre_eV": -2.53, "lower_mark_eV": -5.1, "upper_mark_eV": -0.3}, "Ce 4f": {"electrons_per_atom": 1.2, "centre_eV": -0.4, "lower_mark_eV": -2.6, "upper_mark_eV": -0.1}, "Pd 4d": {"electrons_per_atom": 9.3, "centre_eV": -3.17, "lower_mark_eV": -4.2, "upper_mark_eV": -1.9}, "In 5s": {"electrons_per_atom": 1.2, "centre_eV": -5.85, "lower_mark_eV": -7.2, "upper_mark_eV": -1.6}, "In 5p": {"electrons_per_atom": 2.1, "centre_eV": -2.49, "lower_mark_eV": -4.6, "upper_mark_eV": -0.3}}, "states_at_the_fermi_level_per_eV_per_atom": 0.78, "mean_states_per_eV_per_atom_in_ranges_from_the_fermi_level": {"−1.5 to 0 eV": 0.65, "−0.3 to 0 eV": 1.27, "0 to 0.3 eV": 0.57, "0 to 1.5 eV": 1.47}, "shares_at_the_fermi_level_percent": {"Ce 4f": 40, "Ce 5d": 23, "In 5p": 18, "Pd 4d": 11, "In 5s": 1, "the rest": 8}, "states_at_the_fermi_level_per_eV_per_atom_of_its_element": {"Ce 5d": 0.68, "Ce 4f": 1.18, "Pd 4d": 0.17, "In 5s": 0.036, "In 5p": 0.63}}, "ground_state": {"method": "r²SCAN", "program": "our DFT code", "energy_above_hull_meV_per_atom": 13, "magnetic_order": "ferrimagnetic", "kind_of_order_is_decided_in_this_method": false}, "notes_on_the_results": {"notes": ["Within 1.5 eV of the Fermi level the density of states, per eV and atom and averaged over about 0.1 eV, is highest (4.91) at the upper end of that range. Within 1.5 eV of the Fermi level it is lowest (0.31) at −1.35 eV.", "The remaining notes are on the crystal's structure and ground state.", "The magnetic order is undecided, since the lowest states are too close to rank with confidence."]}, "run_times": {"this_property": ["Our DFT code, r²SCAN single point with density of states, with its SCF unconverged (46 atoms, 75 k-points, 324-point k-mesh for the density of states, spin-polarised): 57 min on 16 vCPUs (Intel Xeon).", "Our DFT code, r²SCAN single point with density of states (46 atoms, 75 k-points, 324-point k-mesh for the density of states, spin-polarised): 1.7 h on 32 vCPUs (Intel Xeon).", "Together these used 70 vCPU-hours."]}}